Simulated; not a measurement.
{"formula": "Sr2ZnBiP", "space_group": "P2_1/m", "property": "effective masses", "method": {"name": "r²SCAN+rVV10 without spin–orbit coupling or phonons, as the bare bands' conductivity masses, averaged over each edge's carriers at 300 K", "program": "The DFT code and BoltzTraP2 26.3.1", "known_error": "Without spin–orbit coupling, masses in compounds of Tl, Pb, Bi, Po or At can be far off, and in our tests on two lead chalcogenides were about four times the measured ones or more."}, "notes": ["A carrier's mass is the harmonic mean over directions.", "The distance to the next band is the least at one k-point, among the states within 0.1 eV of the edge.", "Spin–orbit coupling on its heavy atoms can change the masses markedly.", "Coordinates of k are in the reciprocal axes of the conventional cell.", "The remaining notes are on the crystal's structure and ground state.", "Without spin–orbit coupling, the gap in r²SCAN+rVV10 of a compound of Pb, Bi or Po can be far wider than the real one, as it is in PbTe and Bi₂Te₃.", "With spin–orbit coupling a gap in r²SCAN+rVV10 is usually too narrow, so it needn't be nearer the real one than the gap without."], "caution": "Some of these results are doubtful; see the notes after them.", "structure": {"cell": {"a": 7.585, "b": 4.484, "c": 9.378, "beta": 106.74}, "sites": [["Sr", "2e", 0.1946, 0.25, 0.3932], ["Sr", "2e", 0.2259, 0.25, 0.9733], ["Zn", "2e", 0.5191, 0.25, 0.74], ["Bi", "2e", 0.6938, 0.25, 0.3014], ["P", "2e", 0.8286, 0.25, 0.8235]], "relaxed_in": "r²SCAN+rVV10", "starting_structure": "a calculated one from the Alexandria database"}, "values": {"electron_mass_mₑ": 0.64, "electron_masses_by_direction_mₑ": {"along b": 0.49, "at 11° from the normal to the bc plane": 0.56, "at 11° from c": 1.1}, "electron_density_of_states_mass_mₑ": 1.8, "effective_density_of_conduction_states_at_300_K_per_cm3": 6.1e+19, "conduction_bottom_at": "near k = (0.31, 0.47, −0.17)", "distance_to_the_next_conduction_band_eV": 0.0, "hole_mass_mₑ": 0.15, "hole_masses_by_direction_mₑ": {"along b": 0.06, "at 6° from c": 0.65, "at 6° from the normal to the bc plane": 0.84}, "hole_density_of_states_mass_mₑ": 0.29, "effective_density_of_valence_states_at_300_K_per_cm3": 4e+18, "valence_top_at": "Γ", "distance_to_the_next_valence_band_eV": 0.59}, "ground_state": {"method": "r²SCAN+rVV10", "program": "dft", "energy_above_hull_meV_per_atom": 3, "magnetic_order": "none"}, "notes_on_the_results": {"notes": ["HSE06 puts the conduction bottom at Γ, so the electrons' masses may differ from these."]}, "run_times": {"this_property": ["r²SCAN+rVV10 single point with band energies, 6 runs (10 atoms, 72 k-points): from 9 s (bands at 52 k-points) to 16 s (bands at 320 k-points) on 16 vCPUs (AMD EPYC), summing to 73 s.", "r²SCAN+rVV10 single point with band energies (10 atoms, 72 k-points, bands at 1 k-point): 15 s on 4 vCPUs (AMD EPYC).", "BoltzTraP2, band interpolation and Boltzmann transport (10 atoms, 3 bands, 795 irreducible k-points): 23 s on 4 vCPUs (AMD EPYC).", "Together these used 22 vCPU-minutes."]}}